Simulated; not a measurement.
{"formula": "Ti2Al", "space_group": "Cmcm", "property": "magnetic ground state among collinear orders", "method": {"name": "r²SCAN", "program": "dft", "known_error": "On metals with no moment on V to Ni or in an f shell in our tests, it told rightly whether a magnet has a net moment or is an antiferromagnet in 4 of 7, gave moments to 7 of 18 that have no magnetic order, and made weak magnets' moments several times too large. Its competing phases and elements may have used any of our builds. Put on one zero, their energies agreed within 0.13 meV per atom in nine of ten, but about one magnetic run in fifty ended in another state."}, "notes": ["The moments are spins alone, and a site's is that within a sphere whose radius is about 0.4 of its atom's shortest bond.", "A label such as Ti1 counts that element's sites, in the structure's order."], "caution": "Some of these results are doubtful; see the notes after them.", "values": {"magnetic_order": "antiferromagnetic", "kind_of_order_is_decided_in_this_method": true, "net_moment_μB_per_formula_unit": 0.0, "site_moments_μB": {"Ti1": [0.74, -0.74], "Ti2": [0.42, -0.42]}, "list_of_orders": [{"order": "the ground state's order (spins opposed in half of the Ti1–Ti2 pairs at 2.78 Å and half of the Ti1–Ti1 pairs at 2.98 Å)", "energy_meV_per_magnetic_atom": -6.8}, {"order": "spins opposed in half of the Ti1–Ti2 pairs at 2.78 Å and 3/4 of the Ti1–Ti1 pairs at 2.98 Å (0.2 to 0.4 μB on Ti)", "energy_meV_per_magnetic_atom": -3.8}, {"order": "no moments", "energy_meV_per_magnetic_atom": 0}]}, "structure": {"cell": {"a": 2.998, "b": 14.356, "c": 4.648}, "sites": [["Ti", "4c", 0, 0.0634, 0.25], ["Ti", "4c", 0, 0.7295, 0.25], ["Al", "4c", 0, 0.3916, 0.25]], "relaxed_in": "r²SCAN", "starting_structure": "a calculated one from the Open Quantum Materials Database"}, "ground_state": {"method": "r²SCAN", "program": "dft", "energy_above_hull_meV_per_atom": 18}, "notes_on_the_results": {"notes": ["By their coarse meshes of k-points, the list's energies can be several meV off.", "Another structure of this formula, one built by analogy with a form of Ti₂Ga, in space group P6_3/mmc, lies 13 meV per atom below the crystal.", "Spins are opposed in half of the Ti1–Ti2 pairs at 2.82 Å and in half of the Ti2–Ti2 pairs at 2.83 Å. DFT often gives a metal weak moments that the real one lacks, so this one's may not be real.", "This is the lowest state found from 22 collinear starts. The list's distances and energies, per Ti, are from rougher runs with fewer k-points, on the structure relaxed from parallel spins. With the two compared states relaxed and with the full k-points, this state lies 10.5 meV per Ti below the state without moments.", "In its magnetic order, a distortion strains the crystal by up to 0.3%, which is averaged out in the structure that is given."]}}